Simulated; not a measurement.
{"formula": "SrCaCl2F2", "space_group": "P4/nmm", "property": "relaxed structure and formation energy", "method": {"name": "r²SCAN", "program": "dft", "known_error": "On oxides and halides in our tests, it missed measured formation enthalpies by 0.07 eV per atom and volumes by 1% on average. Its competing phases and elements may have used any of our builds. Put on one zero, their energies agreed within 0.13 meV per atom in nine of ten, but about one magnetic run in fifty ended in another state."}, "notes": ["A learned potential took the relaxation's first steps, and DFT finished it. No distortion of lower symmetry was looked for, except any that an order of spins or orbitals brings, so the crystal may be unstable against one.", "The hull is built from a list of measured and predicted phases of these elements, in the same method. Most of those were relaxed by a learned potential and then loosely by DFT, which in a few left the potential's cell as it was.", "A label such as Cl1 counts that element's sites, in the structure's order.", "The formation energy is relative to fcc Sr (ferromagnetic in r²SCAN, unlike the real metal; the moments lower that metal by about 8 meV per Sr atom), fcc Ca, Cl₂ molecules and F₂ molecules.", "Our list of phases has no other structure of this formula, so none was compared.", "The gap of a halide in r²SCAN is typically 25 to 35% too narrow, by our tests."], "values": {"formation_energy_eV_per_atom": -3.553, "energy_above_hull_meV_per_atom": 11, "cohesive_energy_eV_per_atom": 4.93, "band_gap_eV": 6.09, "gap_is_direct": true, "least_direct_gap_eV": 6.09, "density_g_per_cm3": 3.55, "volume_Å3_per_atom": 18.45, "magnetic_order": "none", "dimensions_of_bonding": 3, "is_polar": false, "nearest_neighbours_Å": {"Ca–F": 2.38, "Sr–F": 2.47, "Ca–Cl": 2.94, "Sr–Cl": 3.05}, "neighbours": {"Sr": "4 F at 2.47 Å and 5 Cl (4 at 3.05 and 1 at 3.21 Å) [1 more Cl at 3.78 Å]", "Ca": "4 F at 2.38 Å and 5 Cl (1 at 2.94 and 4 at 3.03 Å)", "Cl1": "5 Ca (1 at 2.94 and 4 at 3.03 Å)", "Cl2": "5 Sr (4 at 3.05 and 1 at 3.21 Å)", "F": "2 Ca at 2.38 Å and 2 Sr at 2.47 Å"}, "shortest_distances_of_other_pairs_Å": {"Sr–Ca": 3.93}, "lowest_mixture_of_other_formulas": [{"formula": "CaClF", "space_group": "P4/nmm", "share_of_atoms": 0.5, "formation_energy_eV_per_atom": -3.52, "structure_is_from": "the Materials Project"}, {"formula": "SrClF", "space_group": "P4/nmm", "share_of_atoms": 0.5, "formation_energy_eV_per_atom": -3.609, "structure_is_from": "the Materials Project"}], "energy_above_that_mixture_meV_per_atom": 11}, "structure": {"origin_choice": 2, "cell": {"a": 4.01, "c": 13.769}, "sites": [["Sr", "2c", 0.25, 0.25, 0.1571], ["Ca", "2c", 0.25, 0.25, 0.6453], ["Cl", "2c", 0.25, 0.25, 0.4317], ["Cl", "2c", 0.25, 0.25, 0.9243], ["F", "4f", 0.75, 0.25, 0.2613]], "relaxed_in": "r²SCAN", "before_relaxation": {"source": "a calculated one, made by putting other elements into a structure from the Materials Project or the Crystallography Open Database and relaxing it with the learned potential PET-OMat", "space_group": "P4/nmm", "origin_choice": 2, "cell": {"a": 4.059, "c": 13.877}, "sites": [["Sr", "2c", 0.25, 0.25, 0.1569], ["Ca", "2c", 0.25, 0.25, 0.6446], ["Cl", "2c", 0.25, 0.25, 0.433], ["Cl", "2c", 0.25, 0.25, 0.9246], ["F", "4f", 0.75, 0.25, 0.2616]]}}, "notes_on_the_results": {"notes": ["Through its 5 Cl and 4 F, Sr shares faces with 4 Sr, edges with 4 Sr and 4 Ca, and corners with 4 Sr. Through its 5 Cl and 4 F, Ca shares faces with 4 Ca, edges with 4 Sr and 4 Ca, and corners with 4 Ca.", "No moments survive from a start with parallel spins.", "The band gap is direct, at Γ."]}, "run_times": {"relaxation_and_ground_state": ["The learned potential PET-MAD, first guess at the structure, which DFT may not use (12 atoms): 27 s on 4 vCPUs (AMD EPYC).", "r²SCAN single point, 2 runs (12 atoms): 17 s (243 k-points) and 21 s (50 k-points, spin-polarised) on 4 vCPUs (Intel Xeon).", "r²SCAN relaxation (12 atoms, 50 k-points, 5 steps): 10 s on 4 vCPUs (Intel Xeon).", "r²SCAN single point with band energies, 2 runs (12 atoms, 50 k-points): 9 s (bands at 3 k-points) and 10 s (bands at 40 k-points) on 4 vCPUs (Intel Xeon).", "Together these used 6.3 vCPU-minutes."]}}